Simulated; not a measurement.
{"formula": "Cs2US3", "space_group": "C2/m", "property": "altermagnetism and spin splitting", "method": {"name": "r²SCAN+rVV10", "program": "dft", "known_error": "Its classing of a given order agreed with a second analysis for all 137 antiferromagnets in our tests, so it is as sure as the calculated order and structure."}, "notes": ["These values belong to the calculated collinear order, which may well not be the real one, and another order would have others.", "The values leave out spin–orbit coupling.", "The remaining notes are on the crystal's structure and ground state.", "A partly filled 5f shell has several states in r²SCAN, and a calculation can end in one that is up to 0.1 eV per atom above the lowest, with another gap and another ranking of the magnetic orders.", "The moments on uranium are the spins alone, without the orbital moment, which opposes the spin and is usually as large or larger. The real moments on uranium, and their order, may be quite different, or they may vanish.", "r²SCAN puts the filled 5f levels of uranium too high and the empty ones too low, so the real gap may be much wider than r²SCAN's.", "With spin–orbit coupling a gap in r²SCAN+rVV10 is usually too narrow, so it needn't be nearer the real one than the gap without.", "r²SCAN+rVV10 can choose the wrong magnetic order, or give one to a crystal that really has none."], "values": {"is_altermagnet": false, "largest_spin_moment_within_a_sphere_μB": 1.92}, "structure": {"cell": {"a": 7.529, "b": 12.899, "c": 8.424, "beta": 107.53}, "sites": [["Cs", "2a", 0, 0, 0], ["Cs", "2d", 0, 0.5, 0.5], ["Cs", "4g", 0, 0.3523, 0], ["U", "4h", 0, 0.1685, 0.5], ["S", "4i", 0.1668, 0, 0.6846], ["S", "8j", 0.2382, 0.2002, 0.3056]], "relaxed_in": "r²SCAN+rVV10", "starting_structure": "a guess, made by putting other elements into another crystal's structure, and relaxing or resizing it with learned potentials"}, "ground_state": {"method": "r²SCAN+rVV10", "program": "dft", "energy_above_hull_meV_per_atom": 0, "magnetic_order": "antiferromagnetic"}, "notes_on_the_results": {"notes": ["In the calculated order, spins are parallel out to 4.31 Å, and opposed in all of the U–U pairs at 4.35 Å. The real crystal's pattern can be another.", "It isn't an altermagnet, since a translation takes one spin's atoms to the other's, which makes the two spins' bands the same at every k-point. None of the orders that were searched is one."]}}